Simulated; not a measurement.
{"material": "amorphous Y₀.₆Si₀.₄O₁.₇ on SiGe", "family": "amorphous insulators on silicon, germanium and other cubic channels", "design": {"channel": "SiGe", "host": "Y", "guest": "Si", "share": 0.4, "nitrogen": 0}, "what": "one periodic stack of amorphous Y₀.₆Si₀.₄O₁.₇ and SiGe(001), with two interfaces", "formula": "Y28Ge44O96Si63", "method": "A stack is periodic, with two abrupt interfaces on SiGe(001), and has no native oxide, interlayer, hydrogen or fixed charge. The insulator has just enough extra anions to take the electrons of the faces' cut bonds. The channel is an unstrained, ordered cell of eight atoms, and not a random alloy. The insulator was melted and quenched between the faces by the learned potential PET-MAD, with every mass set to 25 u, under restraints that keep the channel whole, its back bonds free of anions, the anions apart and the film unpolarised. Then r²SCAN relaxed it for up to about eight steps at one k-point, with the channel's inner planes held, and lined up the two sides by the potentials at their atoms. The insulator's edges are medians over 6 cells of the glass alone, which PET-MAD quenched and r²SCAN relaxed. They are from PBE0 with 1/ε∞ of exact exchange, in one snapshot of PET-MAD's zero-point and 300 K vibrations. The channel's edges are HSE06's at r²SCAN's lattice, with the valence edge raised as spin–orbit coupling raises r²SCAN's. The code is our DFT code, but for the channel's lattice and spin–orbit shift and the glass's ε∞, which are VASP's.", "check_against_measurements": {"summary": "This method failed its check, against internal photoemission from one group on 12 channels and photoemission from seven groups on silicon. Between channels, a change in the insulator's conduction edge over the channel's valence edge was 0.68 eV off (root mean square), where 0.5 was allowed and predicting no change gives 0.70. A change of insulator was 0.69 eV off for electrons, against 0.64, and 0.87 for holes, against 0.92. Without silica, both were about twice as far off as predicting no change. Against internal photoemission, the conduction edges of insulators other than silica lay 0.5 eV too low on silicon, on average, and 0.5 eV too high on germanium. Barriers for holes were 0.7 eV too high on average, and Al₂O₃'s and HfO₂'s on silicon 0.9 to 2.3 eV too high. Nine of the alloy channels weren't compared, SiGe among them. The channel's gap, which the barrier for electrons subtracts, is unchecked, as are the density, the permittivity and the bonds.", "properties": {}}, "caveats": ["The potential feels no long-range field, and it sets where the ions near the interface end up, and so the interface's dipole. Melting eight pairs again in r²SCAN moved their mean barriers by up to 0.7 eV, and the standard errors leave that out.", "A stack has a gap if r²SCAN gives it over 0.3 eV at its one k-point. The others are averaged in, and the mean is unsound if they are the majority.", "By our own rule, a cell is partly crystallised if its cations' strongest Bragg peak is over half a perfect crystal's. Glassy ones have 0.15 to 0.4 of it, and some lie between.", "The hybrid's gaps of these glasses can miss those of real films by about 2 eV either way. Silica's is 9.9 eV against a measured 8.9 (Afanas'ev and Stesmans, 2000)."], "this_stack": {"electron_barrier_ev": 2.893, "hole_barrier_ev": 3.133, "r2scan_gap_at_one_k_point_ev": 1.136}, "mean_of_all_stacks": {"electron_barrier_ev": 2.466, "hole_barrier_ev": 3.56, "percent_with_a_gap": 90.0}, "partly_crystallised": false, "strongest_bragg_peak_of_the_cations": 0.208, "mean_atom_of_the_channel_faces": {"bonds_to_insulator_anions": 2.0, "bonds_to_insulator_cations": 0.0, "bonds_along_the_face": 0.0, "share_with_under_four_bonds": 0.0}, "largest_force_left_ev_angstrom": 0.112, "quench_ps": 13.8, "structure_from_learned_potential": {"lattice_angstrom": [[11.106, 0.0, 0.0], [0.0, 11.106, 0.0], [0.0, 0.0, 32.537]], "sites_fractional": [["Si", 0.0136, 0.0151, 0.4234], ["Ge", 0.2263, 0.2357, 0.4208], ["Si", 0.9793, 0.4654, 0.4328], ["Ge", 0.2662, 0.756, 0.4213], ["Si", 0.4668, 0.9703, 0.4321], ["Ge", 0.7556, 0.2743, 0.4247], ["Si", 0.5313, 0.5266, 0.4302], ["Ge", 0.7382, 0.741, 0.4304], ["Si", 0.108, 0.3744, 0.3827], ["Ge", 0.3841, 0.1219, 0.3854], ["Si", 0.1192, 0.8732, 0.3828], ["Ge", 0.3935, 0.6231, 0.3827], ["Si", 0.6231, 0.3895, 0.3827], ["Ge", 0.8763, 0.1308, 0.3844], ["Si", 0.6154, 0.8749, 0.3883], ["Ge", 0.8853, 0.6228, 0.3897], ["Si", 0.998, 0.2481, 0.3396], ["Ge", 0.2488, 0.9999, 0.3418], ["Si", 0.0005, 0.746, 0.3424], ["Ge", 0.2478, 0.5011, 0.3434], ["Si", 0.5054, 0.2531, 0.3426], ["Ge", 0.7433, 0.0008, 0.3443], ["Si", 0.5071, 0.7529, 0.3406], ["Ge", 0.7534, 0.5085, 0.3419], ["Si", 0.1223, 0.125, 0.2987], ["Ge", 0.3778, 0.375, 0.2987], ["Si", 0.1223, 0.625, 0.2987], ["Ge", 0.3778, 0.875, 0.2987], ["Si", 0.6223, 0.125, 0.2987], ["Ge", 0.8778, 0.375, 0.2987], ["Si", 0.6223, 0.625, 0.2987], ["Ge", 0.8778, 0.875, 0.2987], ["Si", 0.0027, 0.0, 0.256], ["Ge", 0.2472, 0.25, 0.256], ["Si", 0.0027, 0.5, 0.256], ["Ge", 0.2472, 0.75, 0.256], ["Si", 0.5027, 0.0, 0.256], ["Ge", 0.7472, 0.25, 0.256], ["Si", 0.5027, 0.5, 0.256], ["Ge", 0.7472, 0.75, 0.256], ["Si", 0.1223, 0.375, 0.2133], ["Ge", 0.3778, 0.125, 0.2133], ["Si", 0.1223, 0.875, 0.2133], ["Ge", 0.3778, 0.625, 0.2133], ["Si", 0.6223, 0.375, 0.2133], ["Ge", 0.8778, 0.125, 0.2133], ["Si", 0.6223, 0.875, 0.2133], ["Ge", 0.8778, 0.625, 0.2133], ["Si", 0.0027, 0.25, 0.1707], ["Ge", 0.2472, 0.0, 0.1707], ["Si", 0.0027, 0.75, 0.1707], ["Ge", 0.2472, 0.5, 0.1707], ["Si", 0.5027, 0.25, 0.1707], ["Ge", 0.7472, 0.0, 0.1707], ["Si", 0.5027, 0.75, 0.1707], ["Ge", 0.7472, 0.5, 0.1707], ["Si", 0.1223, 0.125, 0.128], ["Ge", 0.3778, 0.375, 0.128], ["Si", 0.1223, 0.625, 0.128], ["Ge", 0.3778, 0.875, 0.128], ["Si", 0.6223, 0.125, 0.128], ["Ge", 0.8778, 0.375, 0.128], ["Si", 0.6223, 0.625, 0.128], ["Ge", 0.8778, 0.875, 0.128], ["Si", 0.0005, 0.004, 0.0826], ["Ge", 0.2504, 0.2496, 0.0861], ["Si", 0.0045, 0.4965, 0.0851], ["Ge", 0.2502, 0.7495, 0.0842], ["Si", 0.5105, 0.9919, 0.0864], ["Ge", 0.7554, 0.2448, 0.0829], ["Si", 0.5, 0.5001, 0.0862], ["Ge", 0.7539, 0.7479, 0.0839], ["Si", 0.1267, 0.3734, 0.0422], ["Ge", 0.3886, 0.1224, 0.0485], ["Si", 0.1254, 0.878, 0.0424], ["Ge", 0.3842, 0.6257, 0.0411], ["Si", 0.6174, 0.3708, 0.0464], ["Ge", 0.8888, 0.1288, 0.0324], ["Si", 0.63, 0.8744, 0.0405], ["Ge", 0.8823, 0.6173, 0.0415], ["Si", 0.0534, 0.2352, 0.9926], ["Ge", 0.2544, 0.0178, 0.0034], ["Si", 0.0224, 0.7351, 0.0031], ["Ge", 0.2352, 0.5161, 0.998], ["Si", 0.5072, 0.2393, 0.0044], ["Ge", 0.7229, 0.0243, 0.9914], ["Si", 0.5358, 0.723, 0.0012], ["Ge", 0.7289, 0.5003, 0.0026], ["Y", 0.2626, 0.7395, 0.5829], ["Y", 0.0209, 0.8435, 0.8252], ["O", 0.1589, 0.7094, 0.8488], ["O", 0.2541, 0.1776, 0.7245], ["Si", 0.5225, 0.015, 0.6928], ["Y", 0.2768, 0.5039, 0.4978], ["O", 0.9061, 0.659, 0.8163], ["O", 0.5055, 0.9511, 0.8005], ["O", 0.8865, 0.193, 0.5881], ["Y", 0.9804, 0.0023, 0.575], ["O", 0.0834, 0.2347, 0.8207], ["O", 0.2938, 0.3236, 0.4588], ["O", 0.0081, 0.9517, 0.7613], ["O", 0.815, 0.0925, 0.7704], ["O", 0.9254, 0.8311, 0.885], ["O", 0.0466, 0.4528, 0.7044], ["Y", 0.5032, 0.2185, 0.603], ["Y", 0.7244, 0.7127, 0.5483], ["Y", 0.5622, 0.9009, 0.6092], ["O", 0.9782, 0.7169, 0.4908], ["O", 0.0553, 0.9181, 0.5168], ["O", 0.5929, 0.8881, 0.6791], ["O", 0.999, 0.8089, 0.6648], ["Y", 0.6676, 0.1784, 0.9107], ["Si", 0.4506, 0.2969, 0.8516], ["O", 0.4708, 0.4653, 0.4697], ["Si", 0.6719, 0.4175, 0.8104], ["Y", 0.7176, 0.8797, 0.8765], ["O", 0.3444, 0.9872, 0.9593], ["O", 0.8569, 0.8777, 0.5426], ["O", 0.7358, 0.0074, 0.9373], ["O", 0.5093, 0.3444, 0.5446], ["O", 0.1889, 0.3612, 0.5422], ["Y", 0.2046, 0.9877, 0.7397], ["Y", 0.0861, 0.2553, 0.6778], ["O", 0.6221, 0.6138, 0.988], ["O", 0.6979, 0.0804, 0.8521], ["O", 0.2146, 0.0235, 0.8108], ["O", 0.7979, 0.4553, 0.8351], ["O", 0.624, 0.7634, 0.8272], ["O", 0.449, 0.1944, 0.8159], ["Y", 0.7532, 0.708, 0.7747], ["Y", 0.6145, 0.1081, 0.788], ["Y", 0.806, 0.8455, 0.6655], ["Y", 0.9116, 0.4167, 0.9159], ["O", 0.4043, 0.9677, 0.7177], ["O", 0.3221, 0.1625, 0.517], ["O", 0.4701, 0.2167, 0.8934], ["O", 0.9279, 0.9438, 0.4556], ["Si", 0.4879, 0.9514, 0.5274], ["O", 0.7762, 0.7933, 0.4799], ["O", 0.0549, 0.5024, 0.4748], ["Si", 0.8634, 0.9566, 0.7648], ["Y", 0.4333, 0.529, 0.7543], ["O", 0.4805, 0.3295, 0.7176], ["O", 0.6997, 0.2914, 0.7874], ["O", 0.133, 0.8997, 0.6069], ["Y", 0.9931, 0.3477, 0.5651], ["O", 0.6173, 0.5576, 0.5605], ["O", 0.4127, 0.2974, 0.9731], ["O", 0.9639, 0.6148, 0.9197], ["O", 0.3403, 0.8971, 0.4417], ["Y", 0.1309, 0.6441, 0.6917], ["O", 0.8067, 0.4223, 0.7206], ["O", 0.2949, 0.5781, 0.8011], ["O", 0.2139, 0.8396, 0.6862], ["O", 0.3773, 0.7856, 0.8269], ["O", 0.8282, 0.2619, 0.8883], ["Si", 0.8195, 0.1628, 0.6322], ["Si", 0.5031, 0.4768, 0.5695], ["O", 0.503, 0.0114, 0.4796], ["O", 0.481, 0.9254, 0.8969], ["O", 0.0443, 0.3071, 0.9493], ["O", 0.7174, 0.7767, 0.6117], ["Si", 0.0224, 0.5987, 0.5148], ["O", 0.7677, 0.4205, 0.9584], ["O", 0.5635, 0.3899, 0.8441], ["Si", 0.9282, 0.5187, 0.8231], ["O", 0.7895, 0.8717, 0.7326], ["O", 0.0282, 0.4723, 0.8559], ["O", 0.8283, 0.882, 0.8075], ["O", 0.3733, 0.5462, 0.5585], ["O", 0.0974, 0.0391, 0.6748], ["O", 0.1481, 0.6172, 0.5386], ["O", 0.2715, 0.3516, 0.6764], ["Si", 0.3955, 0.8704, 0.9331], ["O", 0.3053, 0.2321, 0.5952], ["O", 0.7485, 0.7397, 0.9224], ["O", 0.5751, 0.8413, 0.5398], ["Si", 0.9284, 0.4915, 0.7307], ["Y", 0.4083, 0.7812, 0.6908], ["Si", 0.5052, 0.8046, 0.8021], ["Y", 0.1815, 0.4062, 0.811], ["O", 0.2231, 0.1306, 0.8798], ["O", 0.6292, 0.6265, 0.4447], ["O", 0.8834, 0.2147, 0.6736], ["O", 0.6122, 0.1547, 0.9815], ["O", 0.1954, 0.618, 0.6303], ["O", 0.9232, 0.5317, 0.5429], ["O", 0.5088, 0.7345, 0.7579], ["O", 0.4896, 0.0683, 0.6477], ["Y", 0.1652, 0.6439, 0.9127], ["Y", 0.4826, 0.2615, 0.4869], ["O", 0.0807, 0.351, 0.6205], ["O", 0.2443, 0.4782, 0.9438], ["O", 0.0062, 0.0396, 0.8492], ["O", 0.327, 0.6143, 0.7085], ["O", 0.6082, 0.1026, 0.7196], ["Y", 0.383, 0.0261, 0.8504], ["Y", 0.2165, 0.0009, 0.4994], ["O", 0.4819, 0.7874, 0.9614], ["O", 0.9541, 0.8028, 0.9654], ["O", 0.9079, 0.6359, 0.7281], ["O", 0.124, 0.1031, 0.4435], ["O", 0.3502, 0.9016, 0.5343], ["Si", 0.2554, 0.715, 0.8112], ["Si", 0.11, 0.9032, 0.6567], ["Y", 0.2667, 0.4358, 0.6158], ["O", 0.2821, 0.7919, 0.9191], ["O", 0.6319, 0.526, 0.7805], ["Si", 0.236, 0.223, 0.5521], ["O", 0.4116, 0.7898, 0.6231], ["O", 0.113, 0.141, 0.5495], ["O", 0.1674, 0.1433, 0.9807], ["O", 0.6606, 0.2255, 0.4634], ["Si", 0.8914, 0.7431, 0.9231], ["O", 0.8738, 0.372, 0.4469], ["O", 0.4765, 0.4217, 0.6156], ["Si", 0.9226, 0.8535, 0.4976], ["Y", 0.8747, 0.1822, 0.8304], ["Y", 0.6898, 0.2824, 0.7039], ["O", 0.1299, 0.6451, 0.985], ["Si", 0.1322, 0.1096, 0.841], ["O", 0.6856, 0.2243, 0.6358], ["Si", 0.3338, 0.3005, 0.7184], ["O", 0.9774, 0.4577, 0.7797], ["O", 0.5241, 0.0573, 0.5599], ["O", 0.8239, 0.0139, 0.6303], ["Y", 0.2791, 0.2771, 0.926], ["O", 0.25, 0.6717, 0.4651], ["O", 0.1897, 0.7888, 0.7748], ["O", 0.3217, 0.364, 0.8595], ["O", 0.2951, 0.3823, 0.7585]]}, "structure_after_r2scan": {"lattice_angstrom": [[11.106, 0.0, 0.0], [0.0, 11.106, 0.0], [0.0, 0.0, 32.537]], "sites_fractional": [["Si", 0.0123, 0.0072, 0.4242], ["Ge", 0.2225, 0.2254, 0.4217], ["Si", 0.9795, 0.4566, 0.4318], ["Ge", 0.2634, 0.7477, 0.4215], ["Si", 0.4674, 0.956, 0.4313], ["Ge", 0.7561, 0.2688, 0.424], ["Si", 0.5298, 0.5199, 0.4277], ["Ge", 0.7362, 0.731, 0.4301], ["Si", 0.1097, 0.3663, 0.3827], ["Ge", 0.3854, 0.1168, 0.3871], ["Si", 0.1182, 0.8667, 0.3836], ["Ge", 0.3909, 0.6202, 0.3819], ["Si", 0.6254, 0.3831, 0.3819], ["Ge", 0.8766, 0.1247, 0.3849], ["Si", 0.6164, 0.8656, 0.3876], ["Ge", 0.8859, 0.618, 0.3902], ["Si", 0.9955, 0.2449, 0.3394], ["Ge", 0.2476, 0.9964, 0.3424], ["Si", 0.9984, 0.7437, 0.3421], ["Ge", 0.2458, 0.4973, 0.3428], ["Si", 0.5034, 0.2503, 0.3425], ["Ge", 0.7422, 0.9972, 0.3438], ["Si", 0.5048, 0.7494, 0.3397], ["Ge", 0.7532, 0.5064, 0.3414], ["Si", 0.1223, 0.125, 0.2987], ["Ge", 0.3778, 0.375, 0.2987], ["Si", 0.1223, 0.625, 0.2987], ["Ge", 0.3778, 0.875, 0.2987], ["Si", 0.6223, 0.125, 0.2987], ["Ge", 0.8778, 0.375, 0.2987], ["Si", 0.6223, 0.625, 0.2987], ["Ge", 0.8778, 0.875, 0.2987], ["Si", 0.0027, 0.0, 0.256], ["Ge", 0.2472, 0.25, 0.256], ["Si", 0.0027, 0.5, 0.256], ["Ge", 0.2472, 0.75, 0.256], ["Si", 0.5027, 0.0, 0.256], ["Ge", 0.7472, 0.25, 0.256], ["Si", 0.5027, 0.5, 0.256], ["Ge", 0.7472, 0.75, 0.256], ["Si", 0.1223, 0.375, 0.2133], ["Ge", 0.3778, 0.125, 0.2133], ["Si", 0.1223, 0.875, 0.2133], ["Ge", 0.3778, 0.625, 0.2133], ["Si", 0.6223, 0.375, 0.2133], ["Ge", 0.8778, 0.125, 0.2133], ["Si", 0.6223, 0.875, 0.2133], ["Ge", 0.8778, 0.625, 0.2133], ["Si", 0.0027, 0.25, 0.1707], ["Ge", 0.2472, 0.0, 0.1707], ["Si", 0.0027, 0.75, 0.1707], ["Ge", 0.2472, 0.5, 0.1707], ["Si", 0.5027, 0.25, 0.1707], ["Ge", 0.7472, 0.0, 0.1707], ["Si", 0.5027, 0.75, 0.1707], ["Ge", 0.7472, 0.5, 0.1707], ["Si", 0.1223, 0.125, 0.128], ["Ge", 0.3778, 0.375, 0.128], ["Si", 0.1223, 0.625, 0.128], ["Ge", 0.3778, 0.875, 0.128], ["Si", 0.6223, 0.125, 0.128], ["Ge", 0.8778, 0.375, 0.128], ["Si", 0.6223, 0.625, 0.128], ["Ge", 0.8778, 0.875, 0.128], ["Si", 0.997, 0.0071, 0.0827], ["Ge", 0.2474, 0.2522, 0.0865], ["Si", 1.0, 0.5007, 0.0851], ["Ge", 0.2474, 0.7524, 0.0842], ["Si", 0.5059, 0.9956, 0.0869], ["Ge", 0.7521, 0.2486, 0.0829], ["Si", 0.4965, 0.5041, 0.086], ["Ge", 0.7523, 0.7507, 0.0847], ["Si", 0.1219, 0.3763, 0.0431], ["Ge", 0.3837, 0.1249, 0.0481], ["Si", 0.1215, 0.8821, 0.0423], ["Ge", 0.3803, 0.6308, 0.0401], ["Si", 0.6156, 0.3767, 0.0461], ["Ge", 0.8834, 0.1333, 0.0322], ["Si", 0.6281, 0.8785, 0.0424], ["Ge", 0.8781, 0.6228, 0.0408], ["Si", 0.0418, 0.2461, 0.9929], ["Ge", 0.2446, 0.0262, 0.0028], ["Si", 0.0199, 0.739, 0.0028], ["Ge", 0.2304, 0.5167, 0.9992], ["Si", 0.5053, 0.2431, 0.0053], ["Ge", 0.7182, 0.0268, 0.9925], ["Si", 0.5317, 0.7352, 0.002], ["Ge", 0.7217, 0.5103, 0.0018], ["Y", 0.2708, 0.7317, 0.5818], ["Y", 0.012, 0.8462, 0.8232], ["O", 0.1564, 0.7189, 0.851], ["O", 0.213, 0.1964, 0.7166], ["Si", 0.5114, 0.0207, 0.6907], ["Y", 0.2772, 0.4923, 0.4974], ["O", 0.9008, 0.673, 0.8074], ["O", 0.5042, 0.9696, 0.7976], ["O", 0.8897, 0.1671, 0.5827], ["Y", 0.9823, 0.9799, 0.5749], ["O", 0.075, 0.2449, 0.8207], ["O", 0.2839, 0.3111, 0.4616], ["O", 0.9974, 0.9586, 0.7614], ["O", 0.8057, 0.1024, 0.7709], ["O", 0.9193, 0.837, 0.8834], ["O", 0.9815, 0.4687, 0.6986], ["Y", 0.4885, 0.184, 0.5909], ["Y", 0.7332, 0.6857, 0.5506], ["Y", 0.5796, 0.8877, 0.6097], ["O", 0.9841, 0.7044, 0.4876], ["O", 0.0581, 0.9017, 0.5157], ["O", 0.5849, 0.893, 0.6799], ["O", 0.9985, 0.7716, 0.6649], ["Y", 0.6597, 0.1786, 0.9106], ["Si", 0.4458, 0.3102, 0.8551], ["O", 0.4659, 0.4556, 0.4664], ["Si", 0.6637, 0.432, 0.8194], ["Y", 0.7138, 0.8858, 0.8761], ["O", 0.3282, 0.002, 0.9569], ["O", 0.8623, 0.8529, 0.543], ["O", 0.7301, 0.0094, 0.9386], ["O", 0.5073, 0.33, 0.5418], ["O", 0.1821, 0.3446, 0.541], ["Y", 0.1876, 0.9914, 0.7355], ["Y", 0.042, 0.2782, 0.6766], ["O", 0.6146, 0.6244, 0.9876], ["O", 0.6884, 0.0823, 0.8531], ["O", 0.2155, 0.0436, 0.8062], ["O", 0.7812, 0.4928, 0.8436], ["O", 0.6097, 0.7783, 0.8289], ["O", 0.4464, 0.2206, 0.8156], ["Y", 0.7286, 0.7235, 0.7744], ["Y", 0.6109, 0.1335, 0.7839], ["Y", 0.8078, 0.8078, 0.6698], ["Y", 0.8952, 0.4286, 0.912], ["O", 0.3897, 0.9752, 0.7143], ["O", 0.3328, 0.1489, 0.5201], ["O", 0.4607, 0.2171, 0.8938], ["O", 0.9263, 0.9366, 0.4566], ["Si", 0.4937, 0.9153, 0.5255], ["O", 0.7787, 0.7789, 0.4797], ["O", 0.0568, 0.4896, 0.4741], ["Si", 0.8528, 0.9661, 0.7648], ["Y", 0.428, 0.5283, 0.7567], ["O", 0.438, 0.3388, 0.7117], ["O", 0.7044, 0.3011, 0.8034], ["O", 0.1309, 0.8723, 0.607], ["Y", 0.9819, 0.3329, 0.5604], ["O", 0.6253, 0.5304, 0.565], ["O", 0.4123, 0.3001, 0.9733], ["O", 0.9665, 0.6199, 0.9163], ["O", 0.3368, 0.8902, 0.4407], ["Y", 0.1456, 0.6084, 0.6875], ["O", 0.742, 0.4107, 0.7058], ["O", 0.2939, 0.5888, 0.8034], ["O", 0.2105, 0.8169, 0.6863], ["O", 0.3673, 0.8077, 0.8255], ["O", 0.8176, 0.2671, 0.8886], ["Si", 0.8086, 0.1389, 0.6247], ["Si", 0.5079, 0.4526, 0.5715], ["O", 0.5135, 0.9786, 0.4789], ["O", 0.4693, 0.9383, 0.8963], ["O", 0.0239, 0.3177, 0.9502], ["O", 0.7196, 0.7507, 0.6137], ["Si", 0.0243, 0.5881, 0.5132], ["O", 0.76, 0.4356, 0.9568], ["O", 0.554, 0.409, 0.853], ["Si", 0.9018, 0.531, 0.8157], ["O", 0.7804, 0.8832, 0.7321], ["O", 0.0115, 0.4786, 0.8428], ["O", 0.8167, 0.893, 0.8076], ["O", 0.3781, 0.5227, 0.5609], ["O", 0.0812, 0.0069, 0.6744], ["O", 0.1488, 0.6017, 0.5383], ["O", 0.2217, 0.3962, 0.6789], ["Si", 0.3908, 0.8841, 0.9338], ["O", 0.2926, 0.2202, 0.5959], ["O", 0.7486, 0.7423, 0.9224], ["O", 0.5763, 0.8044, 0.5401], ["Si", 0.8511, 0.4961, 0.7209], ["Y", 0.4065, 0.7826, 0.6901], ["Si", 0.4964, 0.8232, 0.8016], ["Y", 0.1814, 0.413, 0.8168], ["O", 0.2183, 0.1383, 0.8776], ["O", 0.6278, 0.6167, 0.4445], ["O", 0.8683, 0.2026, 0.6643], ["O", 0.6094, 0.1573, 0.9829], ["O", 0.2054, 0.6045, 0.6269], ["O", 0.9193, 0.5255, 0.5405], ["O", 0.5054, 0.7455, 0.7588], ["O", 0.4832, 0.0715, 0.6451], ["Y", 0.1684, 0.6483, 0.9142], ["Y", 0.4794, 0.2565, 0.4823], ["O", 0.064, 0.3515, 0.6162], ["O", 0.2396, 0.4775, 0.9455], ["O", 0.0064, 0.0424, 0.8472], ["O", 0.3368, 0.6107, 0.7087], ["O", 0.5878, 0.1239, 0.7153], ["Y", 0.3815, 0.0426, 0.8477], ["Y", 0.2189, 0.9868, 0.499], ["O", 0.4837, 0.8179, 0.9652], ["O", 0.9575, 0.8038, 0.9634], ["O", 0.8075, 0.6371, 0.7166], ["O", 0.123, 0.0943, 0.4448], ["O", 0.352, 0.8773, 0.5316], ["Si", 0.2493, 0.7257, 0.8122], ["Si", 0.1039, 0.873, 0.6569], ["Y", 0.257, 0.4214, 0.6111], ["O", 0.2862, 0.7901, 0.9237], ["O", 0.6186, 0.5269, 0.7851], ["Si", 0.2318, 0.2077, 0.551], ["O", 0.4168, 0.7861, 0.6224], ["O", 0.1168, 0.1182, 0.5471], ["O", 0.1575, 0.1547, 0.9814], ["O", 0.6592, 0.2192, 0.4624], ["Si", 0.8912, 0.7469, 0.9213], ["O", 0.8724, 0.3666, 0.447], ["O", 0.4849, 0.3874, 0.6173], ["Si", 0.9238, 0.8381, 0.4967], ["Y", 0.8657, 0.1843, 0.8316], ["Y", 0.6149, 0.2975, 0.6779], ["O", 0.1261, 0.6457, 0.9862], ["Si", 0.1283, 0.1175, 0.8381], ["O", 0.6757, 0.2017, 0.6201], ["Si", 0.2914, 0.3208, 0.7158], ["O", 0.8866, 0.4677, 0.7706], ["O", 0.5324, 0.0204, 0.5577], ["O", 0.8095, 0.9902, 0.6263], ["Y", 0.275, 0.2741, 0.928], ["O", 0.254, 0.661, 0.4653], ["O", 0.1778, 0.7954, 0.7764], ["O", 0.3161, 0.3753, 0.8643], ["O", 0.2674, 0.3942, 0.7588]]}, "definitions": "The barrier for holes is the channel's valence edge less the insulator's, and that for electrons is the insulator's conduction edge less the channel's. By our own rule, the glass's valence edge passes over one filled level for every 20 anions, which in oxides usually puts it 0.2 to 0.7 eV under the highest, and with nitrogen can put it further. Its conduction edge passes over up to as many empty levels that are spread over fewer than ten atoms.", "run_times": ["r²SCAN and HSE06 on the channel's crystal in our DFT code (8 atoms): 40 s on 16 vCPUs (AMD EPYC).", "melt, quench and vibrations of the glass with PET-MAD, 6 runs (108 atoms): 786 to 2,354 s each on 4 vCPUs (AMD EPYC, Intel Xeon).", "r²SCAN relaxation of the glass in our DFT code, 6 runs (108 atoms): 112 to 362 s each on 16 vCPUs (AMD EPYC, Intel Xeon).", "levels of the glass in our DFT code, once with HSE06 and twice with dielectric-dependent PBE0, 6 runs (108 atoms): 221 to 355 s each on 16 vCPUs (AMD EPYC, Intel Xeon).", "melt and quench of the insulator on the channel with PET-MAD, 10 runs (231 atoms): 892 to 1,309 s each on 16 vCPUs (AMD EPYC).", "r²SCAN relaxation of the stack in our DFT code, 10 runs (231 atoms): 173 to 556 s each on 16 vCPUs (AMD EPYC, Intel Xeon)."]}